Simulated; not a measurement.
{"fragment": "SiH2Br2", "formula": "SiH2Br2", "face": "Mo₃Si(110)", "about": "Part of a network of reactions for the thermal atomic layer deposition of Mo3Si on itself. The slab was cut from the crystal at rev-vdW-DF2's lattice (a = 4.891 Å), and is 6.7 Å thick, with its lowest 44% of atoms held and Si outermost. In rev-vdW-DF2 it had the lowest surface energy of 15 endings of 5 low-index faces that aren't polar, each in its smallest cell, at chemical potentials midway between those of the film's equilibria with its two neighbouring solids. In rev-vdW-DF2's tests of this slab with Cl, CO and an adatom, a finer k-mesh than the energies' moved an energy of adsorption by up to 0.008 eV (0.5%), a wider cell (where the site was the same) by 0.005 eV (0.3%), and more held layers by 0.05 eV (3.1%), where the percentages are of those energies' mean size.", "method": "Plane-wave PAW DFT. rev-vdW-DF2 made the structures and vibrations, from starts that learned potentials proposed, and r²SCAN+rVV10, optB88-vdW and RPBE are single points on those structures. optB88-vdW is close kin to rev-vdW-DF2, so their agreement shows little, and RPBE has no dispersion, so it binds large fragments too weakly. A star marks what is adsorbed. Each fragment is alone in its cell on a clean face, where a film that grows is crowded and rough. Energies are electronic, with no zero-point energy unless they say so. The slab is Mo48Si24, with its lowest 32 atoms held, in a cell of 1.35 nm² by 22.5 Å, with a dipole correction. Its k-mesh is 2×2 shifted for structures and 3×3 shifted for energies, which are extrapolated from a Gaussian smearing of 0.2 eV. Each energy had a search for lower electronic states. rev-vdW-DF2's also tested for a magnet, and the other methods have spin only where it found one. Free molecules and solids were relaxed in rev-vdW-DF2 too, in cells and meshes of their own, and each method has one cutoff for them and the slab. Atoms count as bonded within 1.22 times the sum of their covalent radii plus 0.1 Å, and hollows of different stacking aren't told apart. Wavenumbers are with the slab held still, so by the reduced mass the stretch of a bond to one of its atoms is too low, by up to about half where that atom is much the lighter.", "search": "The learned potential PET-MAD relaxed 112 starts, which were made by bringing the free molecule down onto the face, and as that could put its centre on the slab, 48 more that were docked. It then tried 64 changes to the lowest. Another learned potential relaxed 144 more starts. DFT relaxed 3 of the proposed structures.", "known_errors": ["Against 9 binding energies of H, O and small molecules on Ru, Rh and Ir, derived from measurements, the mean absolute error was 0.33 eV (29% of the mean size) in rev-vdW-DF2, 0.49 (43%) in r²SCAN+rVV10, 0.33 (29%) in optB88-vdW and 0.29 (25%) in RPBE. In rev-vdW-DF2, all of them were too strong. RPBE's error is mostly that of NH₃ and two alkanes, which it binds too weakly or not at all. In rev-vdW-DF2, 7 differences between them of over 0.2 eV (0.61 on average) were 25% off, and 100% had the right sign. So rev-vdW-DF2 missed our pass mark (0.2 eV and 25%, with differences under 50% off and 85% right in sign). Trends between faces are barely tested. No measured case had a halogen, a precursor or a large ligand, or was on Mo or a compound.", "A random 75 early fragments were searched again, about three times as hard and from another seed. In rev-vdW-DF2 that found a state over 0.1 eV lower (3% of a mean formation energy) in 6 of them, by at most 0.8 eV. The larger ones among them had had about 50 to 65 starts on PET-MAD, where later ones have 112."], "first_starts_that_became_something_else_on_PET-MAD": {"SiHBr2* + H*": 28}, "adsorption_energy_eV": {"reaction": "SiH2Br2(g) → SiH2Br2*", "rev-vdW-DF2": -1.69, "r²SCAN+rVV10": -1.78, "optB88-vdW": -1.56, "RPBE": -0.83, "range": "0.95 eV, 65% of their mean size (0.22 eV without RPBE)", "signs": "agree"}, "formation_energy_eV": {"reaction": "2 HBr(g) + SiH4(g) → SiH2Br2* + 2 H2(g)", "rev-vdW-DF2": -3.21, "r²SCAN+rVV10": -3.38, "optB88-vdW": -3.13, "RPBE": -2.21, "range": "1.17 eV, 39% of their mean size (0.25 eV without RPBE)", "signs": "agree"}, "desorption": {"about": "Whole, by detailed balance with an ideal gas, assuming that every collision sticks with no barrier, on 15 sites a nm². It may react sooner. The adsorbate's atoms vibrate harmonically on a rigid slab, with imaginary modes and those under 50 cm⁻¹ raised to that, which understates the entropy of what is loosely bound.", "°C": [200, 300, 400], "rev-vdW-DF2_zero_point_change_on_adsorbing_eV": -0.02, "free_energy_of_adsorption_at_10_Pa_eV": {"rev-vdW-DF2": [-0.39, -0.13, 0.14], "r²SCAN+rVV10": [-0.49, -0.22, 0.04], "optB88-vdW": [-0.27, 0.0, 0.26], "RPBE": [0.47, 0.73, 1.0]}, "log10_rate_constant_per_s": {"rev-vdW-DF2": [-0.4, 2.6, 4.7], "r²SCAN+rVV10": [-1.4, 1.8, 4.0], "optB88-vdW": [0.9, 3.7, 5.7], "RPBE": [8.7, 10.2, 11.2], "range": [10.1, 8.4, 7.2], "range_without_RPBE": [2.3, 1.9, 1.7]}}, "in_rev-vdW-DF2": {"bonded": "Si to 2 Mo and 2 Si; H to 1 Mo (×2)", "bonds_to_the_slab_Å": {"Si2–Mo(s)": [2.58, 2.58], "Si2–Si(s)": [2.71, 2.71], "H3–Mo(s)": [1.83], "H4–Mo(s)": [1.83]}, "own_bonds_Å": {"Br1–Si2": 2.29, "Si2–H3": 1.7, "Si2–H4": 1.7, "Si2–Br5": 2.29}, "bader_charge_e": -0.5, "bader_charges_e": {"Br1": -0.61, "Si2": 1.73, "H3": -0.5, "H4": -0.5, "Br5": -0.62}, "work_function_eV": {"clean": 4.7, "with_it": 4.98}, "d_band_centre_of_the_bonded_atoms_when_clean_eV": -0.28, "largest_move_of_a_slab_atom_Å": 0.16, "wavenumbers_cm-1": "29 44 48 87 93 155 227 361 399 590 612 1088 1125 1501 1511", "poses_and_their_eV_above_it_on_the_structures_mesh": [["Si to 2 Mo and 2 Si; H to 1 Mo (×2)", 0.0], ["Br to 1 Mo (×2); Si to 1 Mo and 1 Si; H to 1 Mo", 0.18]], "structure_Å": "Br1 0.00 0.00 3.11; Si2 1.68 0.52 1.63; H3 1.14 2.11 1.39; H4 2.21 -1.08 1.39; Br5 3.35 1.03 3.11; Mo(s) 2.08 -0.97 -0.43; Mo(s) 1.27 2.01 -0.43; Si(s) -0.35 -0.14 -0.05; Si(s) 3.70 1.18 -0.05"}, "doubts": ["Some of these results are doubtful; see the notes after them."], "notes_on_the_results": {"doubts": ["In DFT 1 of its 3 starts didn't stay whole, and the lowest of those became SiHBr2* + H*, so this minimum may be a high and short-lived one, whose energy is no guide to how strongly the face binds it."]}, "run_times": ["a search for a fragment's poses with the learned potential PET-MAD (77 atoms): 767 s on 16 vCPUs (AMD EPYC).", "relaxations with a learned potential, and not DFT (77 atoms): 21 s on one shared H100.", "rev-vdW-DF2 relaxation of a slab, 4 runs (72 to 77 atoms): 31 to 139 s each on 16 vCPUs (AMD EPYC).", "rev-vdW-DF2 single point on a slab, with a search for lower electronic states, 3 runs (72 to 77 atoms): 19 to 378 s each on 16 vCPUs (AMD EPYC).", "r²SCAN+rVV10 single point on a slab, with a search for lower electronic states, 2 runs (72 to 77 atoms): 95 to 168 s each on 16 vCPUs (AMD EPYC).", "optB88-vdW single point on a slab, with a search for lower electronic states, 2 runs (72 to 77 atoms): 30 to 68 s each on 16 vCPUs (AMD EPYC).", "RPBE single point on a slab, with a search for lower electronic states, 2 runs (72 to 77 atoms): 39 to 60 s each on 16 vCPUs (AMD EPYC).", "rev-vdW-DF2 force constants of an adsorbate by finite differences in the DFT code (77 atoms): 487 s on 16 vCPUs (AMD EPYC)."]}